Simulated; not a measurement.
{"formula": "MgAu2HF11", "space_group": "P2_1/c", "property": "Bader charges", "method": {"name": "r²SCAN+rVV10, with Bader's analysis of the density", "program": "our DFT code", "known_error": "In our tests on over 100 crystals, our DFT code's and VASP's mean charges of an element differed by 0.01 e in the median, and by about 0.3 e at most, in perchlorates, where our DFT code's match a calculation with all the electrons."}, "notes": ["Sites are numbered by element in the order of the structure's list, and are given only where an element's atoms differ by 0.05 e or more.", "A Bader charge is not an oxidation state: in a salt it's usually smaller, and in an alloy it also counts how the atoms share the space.", "Our own script averages the atoms' charges, and gives any maximum of the density on a bond between two like atoms of a non-metal or metalloid to those atoms.", "The values leave out spin–orbit coupling.", "The remaining notes are on the crystal's structure and ground state.", "In our tests on compounds of Rh, Ir, Pd, Pt or Au with oxygen or a halogen, the gap in r²SCAN+rVV10 was typically 30 to 50% narrower than HSE06's, which may itself be too wide.", "With spin–orbit coupling a gap in r²SCAN+rVV10 is usually too narrow, so it needn't be nearer the real one than the gap without."], "caution": "The crystal's structure or ground state is in some doubt; see the notes after the results.", "structure": {"cell": {"a": 5.28, "b": 15.342, "c": 10.131, "beta": 90.61}, "sites": [["Mg", "4e", 0.0271, 0.2319, 0.1062], ["Au", "4e", 0.2695, 0.0228, 0.2447], ["Au", "4e", 0.4737, 0.7178, 0.6426], ["H", "4e", 0.0157, 0.5916, 0.9288], ["F", "4e", -0.0216, 0.1499, 0.5317], ["F", "4e", 0.0075, 0.5072, 0.8699], ["F", "4e", 0.0437, 0.11, 0.1716], ["F", "4e", 0.1577, 0.7399, 0.7306], ["F", "4e", 0.1334, 0.562, 0.6268], ["F", "4e", 0.2144, 0.1948, 0.9479], ["F", "4e", 0.2959, 0.702, 0.4779], ["F", "4e", 0.3445, 0.2326, 0.6921], ["F", "4e", 0.407, 0.1076, 0.3642], ["F", "4e", 0.4789, 0.5523, 0.3777], ["F", "4e", 0.4794, 0.5648, 0.8179]], "relaxed_in": "r²SCAN+rVV10", "starting_structure": "a calculated one from the Materials Project"}, "values": {"mean_charges_e": {"Mg": 1.81, "Au": 1.93, "H": 0.76, "F": -0.59}, "charges_of_unlike_sites_e": {"Au1": 2.22, "Au2": 1.65, "F1": -0.8, "F2": -0.56, "F3": -0.61, "F4": -0.64, "F5": -0.49, "F6": -0.63, "F7": -0.62, "F8": -0.64, "F9": -0.53, "F10": -0.45, "F11": -0.48}, "mean_basin_volumes_Å3": {"Mg": 4.5, "Au": 14.4, "H": 0.9, "F": 15.1}}, "ground_state": {"method": "r²SCAN+rVV10", "program": "our DFT code", "energy_above_hull_meV_per_atom": 5, "magnetic_order": "none"}, "notes_on_the_results": {"notes": ["The basins leave out 2% of the cell, where the density is under 0.001 electrons per bohr³.", "The remaining notes are on the crystal's structure and ground state.", "The ground state's band edges weren't searched for again with spin–orbit coupling, so its gap with that may be too wide."]}, "run_times": {"this_property": ["Our DFT code, r²SCAN+rVV10 single point with Bader charges (60 atoms, 48 k-points): 47 s on 16 vCPUs (AMD EPYC)."]}}